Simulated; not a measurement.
{"formula": "Sr5Cu", "space_group": "Cm", "property": "magnetic ground state among collinear orders", "method": {"name": "r²SCAN", "program": "dft", "known_error": "On metals with no moment on V to Ni or in an f shell in our tests, it told rightly whether a magnet has a net moment or is an antiferromagnet in 4 of 7, gave moments to 7 of 18 that have no magnetic order, and made weak magnets' moments several times too large. Its competing phases and elements may have used any of our builds. Put on one zero, their energies agreed within 0.13 meV per atom in nine of ten, but about one magnetic run in fifty ended in another state."}, "notes": ["The moments are spins alone, and a site's is that within a sphere whose radius is about 0.4 of its atom's shortest bond.", "A label such as Sr5 counts that element's sites, in the structure's order.", "r²SCAN can give a metal moments that are too large, or that the real one lacks, and can choose the wrong order."], "caution": "Some of these results are doubtful; see the notes after them.", "values": {"magnetic_order": "ferromagnetic", "kind_of_order_is_decided_in_this_method": false, "net_moment_μB_per_formula_unit": 0.63, "magnetisation_T": 0.026, "site_moments_μB": {"Sr5": 0.04, "Cu": 0.04}, "spin_polarisation_at_fermi_level_percent": -6, "list_of_orders": [{"order": "parallel spins", "energy_meV_per_magnetic_atom": 0}, {"order": "no moments", "energy_meV_per_magnetic_atom": 43}]}, "structure": {"cell": {"a": 14.133, "b": 4.175, "c": 9.911, "beta": 103.45}, "sites": [["Sr", "2a", 0, 0, 0], ["Sr", "2a", 0.0844, 0, 0.4229], ["Sr", "2a", 0.2993, 0, 0.2139], ["Sr", "2a", 0.3936, 0, 0.6221], ["Sr", "2a", 0.7, 0, 0.7953], ["Cu", "2a", 0.7543, 0, 0.4479]], "relaxed_in": "r²SCAN", "starting_structure": "a calculated one from the Alexandria database"}, "ground_state": {"method": "r²SCAN", "program": "dft", "energy_above_hull_meV_per_atom": 69}, "notes_on_the_results": {"notes": ["By their coarse meshes of k-points, the list's energies can be several meV off.", "The polarisation is averaged over about 0.1 eV, and is negative since it favours the minority spin.", "The magnetic order is undecided, since no order with opposed spins was tried. The values are for parallel spins.", "This is the lowest state found from two collinear starts. The list's distances and energies, per Cu, are from rougher runs with fewer k-points, on the structure relaxed from parallel spins. With the two compared states relaxed and with the full k-points, the best other state lies 43 meV per Cu higher. Most of the moment lies outside the spheres of the atoms that count as magnetic, so these energies aren't couplings between those atoms' spins."]}}